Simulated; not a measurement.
{"property": "binding of a point defect to a dislocation", "host": "ZnTe", "host_structure": "zinc-blende", "dislocation": "30° Shockley partial", "burgers_vector": "1/6⟨112⟩, 2.50 Å long", "line": "⟨110⟩", "glide_plane": "{111}", "core": "Te core", "form": "a bonding that the learned potential proposed", "defect": "interstitial Li", "series": ["Interstitials at the 30° Shockley partial (Te core) in ZnTe, by defect", "Interstitial Li at the dislocations of ZnTe, by dislocation"], "definition": "The defect's energy in the perfect crystal less that at its best place found at the core, each over the same cell without it, so that a positive value means attraction. The defect is defined by the atoms added and removed, and may take any shape. The main value has the Fermi level at the middle of each method's own gap, and on each side the charge that HSE06 makes stable there, among those found. The cores' own bands keep their filling.", "cell": "A periodic cell of 576 atoms, 17.3 Å long along the line, has two straight dislocations of opposite sign, joined by a ribbon of intrinsic stacking fault. Each lies 21 Å from the nearest other, and the cell was strained to cancel its mean stress, except along the line. The two cores are chemically unlike, and can carry opposite charges, which shifts each one's electrostatic potential. One dislocation takes the defect.", "method": "Plane-wave PAW DFT in our DFT code, at 0 K, with no vibrations or spin–orbit coupling. Every run has a cutoff of 330 eV (the middle of its fade, and below the program's default for many elements), with our DFT code's larger frozen core for Te, and Gaussian smearing of 0.01 eV. r²SCAN relaxed the structures, at its own lattice. The values in HSE06 and a dielectric-dependent r²SCAN hybrid (12.7% exact exchange, which is 1/ε∞ in r²SCAN) are single points on those. Each supercell's energy follows our DFT code's search for lower electronic states, magnetic ones included. The reference is a perfect supercell of 576 atoms with the same length along the line. Forces are under 0.02 eV/Å, at the k-point (¼, ¼, ¼). Charged cells have Kumagai and Oba's correction, with r²SCAN's static permittivity (a mean of 10.5), and the two cells are aligned by the potential at the atoms farthest from the cores. A charge counts only where our own test finds its carriers bound to the defect, and not spread through the cell or along a core. A carrier that only a hybrid's own relaxation would trap is missed.", "search": "At the core the learned potential PET-MAD made 96 relaxations, from unlike hollows and other places and from random leaps. At each charge of the main search another learned potential relaxed 76 starts. In 192 more in all, the interstitial had changed places with a near atom. DFT relaxed 25 structures: the lowest of those, and at other charges its own lowest. The perfect crystal was searched likewise, with 11 in DFT.", "known_errors": "This kind of calculation missed its small check against measurements. In Si, r²SCAN binds neutral O 44% and neutral B 90% more strongly than measured, and neutral Au 53% more weakly, though measurements average over sites. A weaker check of sites, mostly against images of nitride alloys, passed with 9 of 10: in eight cases in GaN, AlN and diamond (four from one experiment) r²SCAN puts the solute on the observed side of the core, as its size alone would, and in GaN it picks the dislocation that gathers more Al, but not the one that gathers more Mg. Binding energies in other hosts, and the charge levels, are unchecked. In 15 repeats, a cell with 1.8 times the atoms changed r²SCAN's binding by 0.025 eV (3%) on average, and by up to 0.08 eV (20%) for a charged dopant in GaAs. In 5, a longer line changed it by 0.016 eV (1%) on average. In 29 random cases, two searches from different seeds, one twice as wide and neither with exchanges of atoms, gave main values within 0.05 eV in 25. For a vacancy and an interstitial in SiC they differed by 0.6 and 0.7 eV (19 and 66%). In 6 cases the energy at some charge differed by over 0.1 eV, so the other charges and the levels are less sure. On 67 bindings in 14 semiconductors, r²SCAN in VASP differed by 0.024 eV (2%) on average, and at most by 0.18 eV (43%), for Cu in InP. That leaves out five in which VASP ended in another spin state, and those in which it gave no value. In 58 tests of r²SCAN, PBEsol and RPBE on small cells, these settings gave forces within 0.5% of those at 600 eV with the default cores.", "doubts": ["A charged defect's binding here includes the electrostatic potential of a charged line, which depends on the distance to the other core, and in a real crystal on its screening."], "charge": {"at_the_core": 1, "in_the_perfect_crystal": 1}, "binding_energy_eV": {"r²SCAN": 0.77, "HSE06": 0.82, "dielectric-dependent r²SCAN hybrid": 0.84}, "agreement": "All find attraction. They span 0.07 eV, or 9% of their mean size.", "by_charge": {"+3": {"r²SCAN at the core": "4 Te + 4 Zn at 2.74–3.41 Å, 0.0 μB, but not stable while the clean core is neutral, so the core itself may hold these carriers", "r²SCAN in the perfect crystal": "leaves holes in a band"}, "+2": {"r²SCAN at the core": "4 Te + 3 Zn at 2.70–3.20 Å, 1.0 μB, but not stable while the clean core is neutral, so the core itself may hold these carriers", "r²SCAN in the perfect crystal": "not calculated"}, "+1": {"r²SCAN at the core": "4 Te + 3 Zn at 2.60–3.14 Å, 0.0 μB", "r²SCAN in the perfect crystal": "4 Zn + 6 Te at 2.78–3.06 Å, 0.0 μB", "binding_eV": {"r²SCAN": 0.77, "HSE06": 0.82}}, "0": {"r²SCAN at the core": "changes the other dislocation's bonds, probably by passing carriers to it", "r²SCAN in the perfect crystal": "4 Te + 1 Zn at 2.56–2.79 Å, 1.0 μB, and metastable, as freeing carriers to a band gains 0.45 eV"}, "−1": {"r²SCAN at the core": "changes the other dislocation's bonds, probably by passing carriers to it", "r²SCAN in the perfect crystal": "4 Te + 1 Zn at 2.62–2.77 Å, 0.0 μB"}, "−3": {"r²SCAN at the core": "not calculated", "r²SCAN in the perfect crystal": "leaves electrons in a band"}}, "charge_levels": {"about": "Transitions between the charges that count, in eV above the perfect crystal's valence edge, so with no shallow, hydrogen-like ones. HSE06 has only the charges that r²SCAN makes stable, or nearly so, in or near its gap, at the core or in the crystal. The core's are given only within the window in which the clean core stays neutral, as judged by the clean array's bands and by opening or forming a bond to trap two carriers, with like trials of one. Here it's narrowed by a deeper trap, which separate runs found by relaxing a guest's charged form without the guest.", "r²SCAN": {"crystal's_gap": 1.8, "in_the_perfect_crystal": "none found", "window": [0.48, 1.64], "at_the_core": "none found", "binding_eV_with_the_Fermi_level_at_the_window's_ends": [0.79, 0.77]}, "HSE06": {"crystal's_gap": 2.24, "in_the_perfect_crystal": {"+1/−1": 2.17}, "window": [0.8, 2.08], "at_the_core": "none found", "binding_eV_with_the_Fermi_level_at_the_window's_ends": [0.82, 0.82]}}, "by_place": {"about": "r²SCAN's binding at each unlike place that it relaxed, with the charge +1 there and in the perfect crystal.", "columns": ["x from the core's middle (Å)", "y", "the clean site's volume (% over the crystal's)", "nearest atoms", "binding (eV)"], "rows": [[2.5, -1.2, 0.4, "4 Te + 3 Zn at 2.60–3.14 Å", 0.77], [-0.2, 1.3, 3.8, "4 Te + 3 Zn at 2.65–3.02 Å", 0.76], [1.9, 0.9, 1.8, "4 Te + 4 Zn at 2.69–3.23 Å", 0.75], [-1.3, -1.3, 0.3, "4 Te + 3 Zn at 2.59–3.12 Å", 0.74], [1.7, 1.1, 2.5, "4 Te + 4 Zn at 2.68–3.29 Å", 0.7]]}, "structures_in_r²SCAN": {"about": "Of the main states. Atoms are given in Å from the guest, with z along the line, and at the core y normal to {111}. The crystal's nearest neighbours are 2.65 Å apart. An interstitial's clean site is the six nearest atoms of the clean cell. A Löwdin charge depends on its basis, and suits only a comparison of the two places.", "clean_core": {"period_ang": 8.65, "in_8.65_ang_of_line": {"rings_of_3_4_5_or_7_atoms": {"4": 1}, "atoms_without_their_four_usual_neighbours": {"Te bonded to 3 Zn": 2}}, "shortest_and_longest_bonds_ang": {"Zn–Te": [2.56, 2.75]}, "least_and_greatest_bond_angle_deg": [84, 134]}, "at_the_core": {"ang_from_the_core's_middle": 2.7, "side": "the extra half-plane's (compressed)", "clean_site's_Voronoi_volume_percent_over_the_crystal's": 0.4, "electron's_potential_energy_at_the_clean_site_over_the_far_atoms'_eV": 0.53, "nearest_atoms": "4 Te + 3 Zn at 2.60–3.14 Å", "host_atoms_that_moved_over_0.3_bonds": 1, "Lowdin_charge_e": 0.56, "moment_added_to_the_cell_muB": 0.0, "charge_correction_eV": 0.06, "atoms": ["Li 0.00 0.00 0.00", "Te -0.89 0.62 2.36", "Te -0.93 0.59 -2.40", "Te 2.75 0.75 -0.04", "Te 0.40 -2.84 0.29", "Zn -0.85 -2.00 -1.94", "Zn 1.49 1.64 2.19", "Zn 1.46 1.61 -2.26", "Zn -0.82 -1.96 2.56", "Zn 2.87 -1.92 0.11", "Zn -3.07 1.62 -1.26", "Te -4.42 0.74 0.81", "Te -3.32 -2.83 -1.57", "Te 1.17 4.23 1.68", "Zn -3.24 1.57 3.10"]}, "in_the_perfect_crystal": {"nearest_atoms": "4 Zn + 6 Te at 2.78–3.06 Å", "host_atoms_that_moved_over_0.3_bonds": 0, "Lowdin_charge_e": 0.57, "moment_added_to_the_cell_muB": 0.0, "charge_correction_eV": 0.07, "atoms": ["Li 0.00 0.00 0.00", "Zn -2.62 -0.93 0.00", "Zn 1.32 -0.93 -2.26", "Zn 0.01 2.78 0.00", "Zn 1.32 -0.93 2.27", "Te -2.48 1.76 0.00", "Te -1.24 -1.76 -2.15", "Te 1.25 1.76 -2.15", "Te -1.24 -1.76 2.16", "Te 1.25 1.76 2.16", "Te 2.50 -1.76 0.00"]}}, "run_times": ["r²SCAN relaxation of the host alone in the dipole's cell, with a search for lower electronic states, in our DFT code (576 atoms): 57 s on one H100.", "a search of a defect's sites and shapes, with the learned potential PET-MAD, 2 runs (576 atoms): 182 to 323 s each on 16 vCPUs (Intel Xeon).", "r²SCAN relaxation of the defect in the dipole's cell, with a search for lower electronic states, in our DFT code, 25 runs (577 atoms): 55 to 305 s each on one H100.", "relaxations with a learned potential, and not DFT, 15 runs (577 atoms): 4 to 14 s each on one shared H100.", "r²SCAN relaxation of the host after the guest has left, in the dipole's cell, with a search for lower electronic states, in our DFT code, 6 runs (576 atoms): 55 to 87 s each on one H100.", "HSE06 single point of the defect in the dipole's cell, with a search for lower electronic states, in our DFT code, 3 runs (577 atoms): 127 to 134 s each on one H100.", "HSE06 single point of the host alone in the dipole's cell, with a search for lower electronic states, in our DFT code (576 atoms): 124 s on one H100.", "r²SCAN relaxation of carriers that the clean core traps, in the dipole's cell, with a search for lower electronic states, in our DFT code, 7 runs (576 atoms): 152 to 400 s each on one H100.", "HSE06 single point of carriers that the clean core traps, in the dipole's cell, with a search for lower electronic states, in our DFT code, 2 runs (576 atoms): 153 to 161 s each on one H100.", "dielectric-dependent r²SCAN hybrid single point of the defect in the dipole's cell, with a search for lower electronic states, in our DFT code (577 atoms): 185 s on one H100.", "dielectric-dependent r²SCAN hybrid single point of the host alone in the dipole's cell, with a search for lower electronic states, in our DFT code (576 atoms): 190 s on one H100.", "r²SCAN relaxation of the host alone in the perfect supercell, with a search for lower electronic states, in our DFT code (576 atoms): 49 s on one H100.", "r²SCAN relaxation of the defect in the perfect supercell, with a search for lower electronic states, in our DFT code, 11 runs (577 atoms): 54 to 89 s each on one H100.", "HSE06 single point of the defect in the perfect supercell, with a search for lower electronic states, in our DFT code, 2 runs (577 atoms): 135 to 138 s each on one H100.", "HSE06 single point of the host alone in the perfect supercell, with a search for lower electronic states, in our DFT code (576 atoms): 127 s on one H100.", "dielectric-dependent r²SCAN hybrid single point of the defect in the perfect supercell, with a search for lower electronic states, in our DFT code (577 atoms): 193 s on one H100.", "dielectric-dependent r²SCAN hybrid single point of the host alone in the perfect supercell, with a search for lower electronic states, in our DFT code (576 atoms): 191 s on one H100."]}